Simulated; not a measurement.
{"material": "amorphous SiO₂/largely crystalline HfO₂ with an oxide layer of 75% Sr and 25% V", "family": "dipole layers between amorphous silica and largely crystalline hafnia", "design": {"dopant": "V", "codopant": "Sr", "share": 75}, "added_cations_1e14_per_cm2": {"Sr": 5.44, "V": 1.81}, "method": "Learned potentials made this structure. NEP89 quenched the two films, and PET-MAD relaxed them, and then, with every mass set to 25 u, melted the middle of the stack at 5000 K, held it at 3200 K for 4.5 ps, cooled it to 1400 K in 9 ps and then to 100 K, and relaxed it. r²SCAN at 500 eV (PAW, Γ point, dipole correction) then relaxed it for up to 12 steps, towards 0.12 eV/Å. Atoms tagged 0 stayed where the potentials put them, and those tagged 2 moved as one body. The undoped stacks' and crystalline oxides' values were calculated beforehand in the DFT code, with the same PAW files. A threshold shift is the vacuum step of a blank, which is the same stack with a layer of HfO₂, less this stack's.", "check_against_measurements": "This method missed its check: for six elements, differences between mean shifts were 0.32 V off, where 0.25 was allowed and predicting no change gives 0.44. That supports a large change's direction, and not its size. The other quantities are unchecked. Measured with Sr alone, in other stacks: the most negative of five caps of unknown dose (Kirsch et al., Applied Physics Letters, 2008), whose shifts were 0.25 to 0.6 V in size (Sivasubramani et al., VLSI Symposium 2007). No measured shift was compared for V.", "limits": "There is no silicon channel, gate metal or fixed charge, and the layer was put at the interface by hand. The potentials have no explicit long-range electrostatics. PET-MAD's energies favour large dipoles more than r²SCAN's do, so it probably exaggerates differences between layers. The slab's free faces can set its gap. The melt's height is fixed by an assumed volume for each oxide, which the added thickness mostly repeats.", "note": "This is one small glass. Its step scatters from glass to glass by 0.6 to 1.2 V, depending on the layer, so only the mean of many is a prediction. A state's shares are as the DFT code divides it among the atoms, and another division would give other shares.", "zero_of_the_shifts": "The blank only adds HfO₂ to HfO₂, which should shift nothing, yet its vacuum step lies 0.26 ± 0.05 V from that of the stack with no layer, for an unknown cause. So the zero of these shifts is unsure by about that much, and those from the blank were mostly more negative than the measured ones.", "threshold_shift_of_all_cells_V": {"mean": -0.966, "standard_error": 0.083, "cells": 128, "mean_from_the_stack_with_no_layer": -0.702}, "r2SCAN": {"vacuum_step_hafnia_less_silica_eV": -0.131, "slab_gap_eV": 2.774, "highest_filled_state_shares": {"O": 0.94, "Si": 0.0, "Hf": 0.04, "Sr": 0.02, "V": 0.0}, "lowest_empty_state_shares": {"O": 0.28, "Si": 0.0, "Hf": 0.02, "Sr": 0.01, "V": 0.69}, "threshold_shift_V": -0.617, "largest_force_left_eV_per_angstrom": 0.085, "dopants": {"Sr": {"effective_coordination_number": 4.57, "oxygen_bond_angstrom": 2.462, "share_of_its_oxygens_on_Si": 0.43, "share_of_its_oxygens_on_Hf": 0.39}, "V": {"effective_coordination_number": 3.66, "oxygen_bond_angstrom": 1.706, "share_of_its_oxygens_on_Si": 0.12, "share_of_its_oxygens_on_Hf": 0.38}}, "Si_O_Si_bridges": 46, "oxygens_on_one_Si": 5, "O_O_bonds": 0}, "structure_from_the_learned_potentials": {"cell_angstrom": [10.5, 10.5, 29.0], "elements": "O Si Si O Si Si O O O O O O O O Si Si O Si O O Si O Si O O O O O O O O O Si Si Si Si O Si O O O O O O O O O Si Si Si O O Si O Si Si Si O O Si O Si O O O O O O O O Si O O O O Hf O Hf Hf O O Hf O O Hf O O O O O O O O O Hf O O O O Hf Hf O Hf Hf Hf O O Hf O Hf O O Hf Hf Hf O Hf O Hf Hf O Hf O O O O O O O O O O O O Hf O O Hf O O Hf Hf O O Sr O Sr Sr O O O O O O O O Sr V O V O Sr Sr", "tags": "0011110101001001111010101000011110000011100111111000010001011110000010012121122121112112222211121212122112222122222112121111111221211112222112121111111111111111111", "positions_angstrom": [[3.792, 8.636, 7.566], [7.759, 6.128, 5.832], [9.681, 1.14, 9.369], [7.084, 7.621, 11.953], [0.045, 8.741, 8.858], [2.266, 9.358, 11.022], [2.529, 9.743, 5.636], [3.965, 5.025, 9.697], [0.84, 8.974, 7.44], [9.671, 7.341, 8.955], [9.82, 1.981, 7.968], [0.315, 0.647, 5.948], [0.986, 8.706, 10.158], [5.934, 2.507, 5.542], [5.158, 8.145, 8.307], [5.816, 0.737, 12.0], [7.744, 3.88, 11.613], [3.213, 0.977, 9.024], [4.427, 1.562, 12.321], [5.305, 6.587, 7.924], [0.538, 1.18, 12.177], [7.894, 6.068, 7.444], [3.624, 5.373, 11.231], [7.062, 10.428, 5.496], [6.436, 3.184, 9.466], [6.581, 5.103, 5.384], [7.075, 1.338, 7.694], [5.059, 8.904, 5.259], [7.426, 7.683, 5.424], [5.363, 8.133, 9.912], [2.95, 8.274, 11.926], [5.994, 0.727, 10.351], [7.308, 4.364, 10.142], [0.003, 4.905, 5.971], [1.467, 10.311, 6.721], [2.9, 5.617, 5.766], [6.392, 8.9, 7.564], [5.436, 4.038, 5.85], [3.667, 3.962, 12.036], [4.796, 6.327, 11.824], [8.418, 1.654, 10.274], [0.161, 3.307, 5.818], [8.515, 2.015, 5.645], [6.585, 5.776, 10.079], [1.723, 0.031, 11.955], [0.382, 1.404, 10.415], [2.992, 2.203, 10.115], [8.291, 2.349, 11.791], [6.083, 1.646, 8.979], [7.073, 1.446, 6.076], [10.377, 5.223, 7.57], [4.625, 1.343, 8.274], [3.629, 8.592, 5.93], [8.823, 4.746, 9.534], [6.535, 8.962, 5.925], [9.963, 1.967, 6.348], [4.356, 5.309, 8.189], [1.751, 2.381, 12.485], [9.2, 5.596, 5.25], [3.209, 2.422, 11.726], [3.203, 10.096, 9.863], [6.03, 7.04, 10.963], [9.522, 10.02, 9.089], [1.372, 5.433, 5.298], [4.016, 4.548, 5.178], [2.956, 5.472, 7.391], [5.168, 4.098, 7.465], [2.117, 0.875, 7.795], [9.775, 2.517, 12.355], [3.246, 7.139, 5.358], [9.157, 5.873, 8.423], [7.128, 1.585, 12.59], [4.294, 7.435, 23.822], [2.695, 6.515, 14.205], [0.796, 10.249, 23.777], [6.033, 0.053, 19.624], [4.108, 2.723, 16.352], [0.796, 3.63, 22.287], [4.296, 8.881, 22.3], [9.404, 3.872, 18.135], [6.048, 5.044, 21.805], [2.504, 5.434, 19.688], [9.332, 9.165, 18.146], [4.388, 1.188, 20.049], [4.295, 3.629, 22.289], [10.144, 1.291, 18.47], [7.771, 9.122, 20.195], [6.048, 10.294, 21.815], [0.795, 4.995, 23.762], [7.793, 10.249, 23.776], [7.798, 4.996, 23.762], [2.546, 5.043, 21.806], [7.786, 3.885, 20.176], [3.326, 9.744, 17.927], [2.787, 0.066, 19.741], [7.793, 2.191, 23.818], [0.828, 2.658, 16.203], [7.793, 7.436, 23.82], [5.805, 1.328, 18.023], [6.044, 6.291, 23.392], [7.754, 7.787, 18.601], [4.293, 2.189, 23.82], [0.796, 8.883, 22.302], [0.799, 2.929, 18.114], [7.722, 2.575, 18.169], [2.546, 2.515, 22.004], [9.546, 7.768, 22.01], [7.795, 8.882, 22.301], [9.544, 10.295, 21.82], [6.058, 5.178, 19.681], [6.044, 7.768, 22.009], [2.545, 10.296, 21.817], [9.544, 6.29, 23.392], [9.544, 1.048, 23.401], [2.545, 6.291, 23.392], [0.859, 9.387, 19.933], [9.484, 5.188, 19.685], [0.795, 2.191, 23.816], [9.432, 10.449, 19.679], [6.045, 1.044, 23.399], [2.344, 1.684, 18.69], [0.562, 7.873, 18.411], [1.144, 8.78, 16.559], [4.32, 9.1, 20.138], [0.763, 3.916, 20.121], [3.252, 10.132, 15.128], [6.095, 3.838, 18.173], [9.544, 2.516, 22.006], [4.299, 10.247, 23.774], [2.482, 7.146, 18.371], [4.296, 4.995, 23.762], [7.787, 6.407, 20.034], [0.671, 6.46, 19.925], [2.474, 4.285, 18.038], [4.481, 7.816, 18.424], [9.546, 5.043, 21.804], [6.043, 2.516, 22.006], [7.794, 3.63, 22.287], [2.546, 7.769, 22.01], [4.258, 3.928, 20.097], [4.245, 2.693, 18.316], [2.545, 1.046, 23.4], [7.775, 1.147, 19.67], [0.795, 7.435, 23.821], [5.678, 1.167, 15.556], [2.109, 5.91, 11.29], [9.057, 8.891, 12.108], [4.516, 8.147, 13.663], [0.71, 5.086, 13.318], [9.453, 6.66, 18.076], [6.134, 6.605, 18.096], [10.088, 0.293, 13.169], [4.033, 7.868, 16.292], [0.31, 7.696, 13.091], [6.152, 9.116, 18.178], [7.94, 1.776, 16.413], [10.028, 0.73, 15.743], [2.848, 9.116, 16.354], [5.819, 9.984, 12.944], [1.501, 6.538, 13.01], [4.35, 6.399, 19.88], [0.414, 4.179, 11.083], [2.426, 4.085, 15.211]]}, "structure_after_r2SCAN": {"cell_angstrom": [10.5, 10.5, 29.0], "elements": "O Si Si O Si Si O O O O O O O O Si Si O Si O O Si O Si O O O O O O O O O Si Si Si Si O Si O O O O O O O O O Si Si Si O O Si O Si Si Si O O Si O Si O O O O O O O O Si O O O O Hf O Hf Hf O O Hf O O Hf O O O O O O O O O Hf O O O O Hf Hf O Hf Hf Hf O O Hf O Hf O O Hf Hf Hf O Hf O Hf Hf O Hf O O O O O O O O O O O O Hf O O Hf O O Hf Hf O O Sr O Sr Sr O O O O O O O O Sr V O V O Sr Sr", "tags": "0011110101001001111010101000011110000011100111111000010001011110000010012121122121112112222211121212122112222122222112121111111221211112222112121111111111111111111", "positions_angstrom": [[3.792, 8.636, 7.566], [7.759, 6.128, 5.832], [9.663, 1.131, 9.353], [6.956, 7.567, 12.039], [0.005, 8.759, 8.839], [2.227, 9.386, 10.975], [2.529, 9.743, 5.636], [4.064, 4.879, 9.673], [0.84, 8.974, 7.44], [9.659, 7.346, 8.936], [9.82, 1.981, 7.968], [0.315, 0.647, 5.948], [0.954, 8.772, 10.116], [5.934, 2.507, 5.542], [5.158, 8.145, 8.307], [5.853, 0.758, 11.949], [7.692, 3.887, 11.612], [3.216, 0.972, 9.017], [4.484, 1.614, 12.294], [5.305, 6.587, 7.924], [0.538, 1.201, 12.112], [7.894, 6.068, 7.444], [3.589, 5.344, 11.136], [7.062, 10.428, 5.496], [6.444, 3.2, 9.437], [6.581, 5.103, 5.384], [7.075, 1.338, 7.694], [5.059, 8.904, 5.259], [7.426, 7.683, 5.424], [5.365, 8.134, 9.909], [2.859, 8.23, 11.837], [6.015, 0.732, 10.311], [7.309, 4.371, 10.135], [0.003, 4.905, 5.971], [1.467, 10.311, 6.721], [2.9, 5.617, 5.766], [6.392, 8.9, 7.564], [5.436, 4.038, 5.85], [3.571, 3.98, 12.018], [4.746, 6.289, 11.748], [8.425, 1.689, 10.249], [0.161, 3.307, 5.818], [8.515, 2.015, 5.645], [6.628, 5.804, 10.054], [1.769, 0.082, 11.916], [0.397, 1.38, 10.357], [2.988, 2.191, 10.11], [8.321, 2.387, 11.77], [6.084, 1.668, 8.96], [7.073, 1.446, 6.076], [10.377, 5.223, 7.57], [4.625, 1.343, 8.274], [3.629, 8.592, 5.93], [8.826, 4.735, 9.522], [6.535, 8.962, 5.925], [9.963, 1.967, 6.348], [4.356, 5.309, 8.189], [1.743, 2.388, 12.466], [9.2, 5.596, 5.25], [3.204, 2.408, 11.724], [3.22, 10.084, 9.842], [5.996, 7.01, 10.95], [9.47, 10.03, 9.026], [1.372, 5.433, 5.298], [4.016, 4.548, 5.178], [2.956, 5.472, 7.391], [5.168, 4.098, 7.465], [2.117, 0.875, 7.795], [9.818, 2.588, 12.27], [3.246, 7.139, 5.358], [9.157, 5.873, 8.423], [7.175, 1.571, 12.549], [3.99, 7.873, 23.28], [2.594, 6.578, 13.926], [0.493, 10.688, 23.235], [5.741, 0.475, 19.113], [3.826, 2.96, 15.881], [0.492, 4.068, 21.745], [3.993, 9.319, 21.758], [9.11, 4.321, 17.601], [5.744, 5.483, 21.263], [2.203, 5.862, 19.144], [9.022, 9.632, 17.57], [4.076, 1.608, 19.512], [3.992, 4.067, 21.747], [9.846, 1.748, 18.026], [7.467, 9.541, 19.648], [5.744, 10.732, 21.273], [0.491, 5.433, 23.22], [7.49, 10.687, 23.234], [7.494, 5.434, 23.22], [2.242, 5.481, 21.264], [7.481, 4.32, 19.626], [3.054, 10.217, 17.37], [2.475, 0.488, 19.212], [7.49, 2.629, 23.276], [0.516, 2.958, 15.734], [7.49, 7.874, 23.278], [5.556, 1.784, 17.577], [5.741, 6.729, 22.85], [7.452, 8.221, 18.054], [3.99, 2.627, 23.278], [0.492, 9.321, 21.76], [0.499, 3.366, 17.611], [7.42, 3.011, 17.689], [2.243, 2.953, 21.462], [9.242, 8.206, 21.468], [7.492, 9.32, 21.759], [9.241, 10.733, 21.278], [5.755, 5.613, 19.133], [5.741, 8.206, 21.467], [2.241, 10.734, 21.275], [9.241, 6.728, 22.85], [9.24, 1.486, 22.859], [2.242, 6.729, 22.85], [0.552, 9.812, 19.383], [9.181, 5.635, 19.142], [0.492, 2.629, 23.274], [9.118, 10.871, 19.162], [5.741, 1.482, 22.857], [2.021, 2.113, 18.209], [0.26, 8.309, 17.88], [0.846, 9.241, 16.034], [4.023, 9.538, 19.593], [0.47, 4.372, 19.581], [3.024, 10.49, 14.599], [5.783, 4.286, 17.625], [9.241, 2.954, 21.464], [3.996, 10.685, 23.232], [2.178, 7.599, 17.852], [3.993, 5.433, 23.22], [7.481, 6.845, 19.484], [0.362, 6.902, 19.377], [2.193, 4.696, 17.498], [4.184, 8.25, 17.909], [9.243, 5.481, 21.262], [5.74, 2.954, 21.464], [7.49, 4.068, 21.745], [2.242, 8.207, 21.468], [3.952, 4.368, 19.566], [3.945, 3.09, 17.834], [2.242, 1.484, 22.858], [7.484, 1.571, 19.186], [0.492, 7.874, 23.279], [5.434, 1.378, 15.218], [2.124, 5.946, 10.977], [8.811, 8.958, 12.308], [4.543, 8.11, 13.538], [0.601, 5.295, 12.869], [9.147, 7.109, 17.528], [5.837, 7.049, 17.544], [10.035, 0.331, 13.036], [3.747, 8.26, 15.828], [0.298, 7.91, 12.908], [5.858, 9.573, 17.609], [7.666, 2.144, 15.972], [9.737, 0.992, 15.499], [2.561, 9.534, 15.835], [5.856, 9.975, 12.85], [1.469, 6.752, 12.688], [4.052, 6.832, 19.337], [0.518, 4.134, 10.841], [2.181, 4.214, 14.704]]}, "run_times": ["melt and quench of 2 cells with the learned potential PET-MAD, 64 runs (163 atoms): 2,560 to 5,248 s each on 4 vCPUs (AMD EPYC, Intel Xeon).", "r²SCAN relaxation, 128 runs (163 atoms): 107 to 1,574 s each on 16 vCPUs (AMD EPYC, Intel Xeon).", "HSE06 single point, 4 runs (163 atoms): 439 to 1,027 s each on 16 vCPUs (AMD EPYC, Intel Xeon)."]}